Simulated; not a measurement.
{"material": "amorphous SiO₂/largely crystalline HfO₂ with an oxide layer of 50% La and 50% Nb", "family": "dipole layers between amorphous silica and largely crystalline hafnia", "design": {"dopant": "La", "codopant": "Nb", "share": 50}, "added_cations_1e14_per_cm2": {"La": 3.63, "Nb": 3.63}, "method": "Learned potentials made this structure. NEP89 quenched the two films, and PET-MAD relaxed them, and then, with every mass set to 25 u, melted the middle of the stack at 5000 K, held it at 3200 K for 4.5 ps, cooled it to 1400 K in 9 ps and then to 100 K, and relaxed it. r²SCAN at 500 eV (PAW, Γ point, dipole correction) then relaxed it for up to 12 steps, towards 0.12 eV/Å. Atoms tagged 0 stayed where the potentials put them, and those tagged 2 moved as one body. The undoped stacks' and crystalline oxides' values were calculated beforehand in the DFT code, with the same PAW files. A threshold shift is the vacuum step of a blank, which is the same stack with a layer of HfO₂, less this stack's.", "check_against_measurements": "This method missed its check: for six elements, differences between mean shifts were 0.32 V off, where 0.25 was allowed and predicting no change gives 0.44. That supports a large change's direction, and not its size. The other quantities are unchecked. No measured shift was compared for Nb.", "limits": "There is no silicon channel, gate metal or fixed charge, and the layer was put at the interface by hand. The potentials have no explicit long-range electrostatics. PET-MAD's energies favour large dipoles more than r²SCAN's do, so it probably exaggerates differences between layers. The slab's free faces can set its gap. The melt's height is fixed by an assumed volume for each oxide, which the added thickness mostly repeats.", "note": "This is one small glass. Its step scatters from glass to glass by 0.6 to 1.2 V, depending on the layer, so only the mean of many is a prediction. A state's shares are as the DFT code divides it among the atoms, and another division would give other shares.", "zero_of_the_shifts": "The blank only adds HfO₂ to HfO₂, which should shift nothing, yet its vacuum step lies 0.26 ± 0.05 V from that of the stack with no layer, for an unknown cause. So the zero of these shifts is unsure by about that much, and those from the blank were mostly more negative than the measured ones.", "threshold_shift_of_all_cells_V": {"mean": -0.347, "standard_error": 0.067, "cells": 127, "mean_from_the_stack_with_no_layer": -0.077}, "r2SCAN": {"vacuum_step_hafnia_less_silica_eV": -0.508, "slab_gap_eV": 3.307, "highest_filled_state_shares": {"O": 0.95, "Si": 0.0, "Hf": 0.04, "Nb": 0.0, "La": 0.0}, "lowest_empty_state_shares": {"O": 0.33, "Si": 0.01, "Hf": 0.01, "Nb": 0.63, "La": 0.02}, "threshold_shift_V": -1.388, "largest_force_left_eV_per_angstrom": 0.094, "dopants": {"La": {"effective_coordination_number": 5.67, "oxygen_bond_angstrom": 2.451, "share_of_its_oxygens_on_Si": 0.13, "share_of_its_oxygens_on_Hf": 0.65}, "Nb": {"effective_coordination_number": 4.18, "oxygen_bond_angstrom": 1.875, "share_of_its_oxygens_on_Si": 0.29, "share_of_its_oxygens_on_Hf": 0.29}}, "Si_O_Si_bridges": 45, "oxygens_on_one_Si": 6, "O_O_bonds": 0}, "structure_from_the_learned_potentials": {"cell_angstrom": [10.5, 10.5, 30.0], "elements": "O O O O Si Si O Si Si Si Si O O Si O O O O Si O O O Si O O O Si Si O Si Si Si Si O O O O Si O O O Si O Si O O O O Si O O O O O O Si Si O Si O O O O O Si O O O O Si O O Hf O O O O O O O O O O O O O O Hf O Hf O Hf O O Hf O O O O O Hf Hf O Hf O O O O O Hf O Hf Hf Hf O Hf O Hf O Hf O O O O O O Hf Hf Hf O Hf O O O Hf Hf Hf O O O O Hf Hf O O Nb O O O Nb O O La La O La O Nb O O Nb O O O La O O O", "tags": "111001101011111101001001001001000101011101111011100000110100111010100101112111121122211222112212121121212222222112221212121211122212112121121112111111111111111111111111", "positions_angstrom": [[1.403, 3.837, 11.048], [10.13, 7.849, 12.773], [1.083, 5.784, 13.423], [1.158, 9.436, 7.465], [10.282, 9.322, 8.271], [7.402, 6.349, 12.188], [3.705, 0.191, 12.951], [3.871, 9.848, 6.779], [0.668, 2.666, 11.836], [7.702, 5.45, 6.73], [3.938, 0.181, 9.668], [4.079, 6.729, 11.007], [0.875, 6.4, 10.809], [8.77, 8.717, 12.786], [4.853, 8.366, 12.856], [9.879, 3.154, 12.7], [6.388, 6.367, 6.531], [1.017, 10.119, 12.281], [8.786, 3.986, 9.124], [4.925, 8.612, 6.609], [10.228, 4.647, 9.264], [4.45, 1.598, 9.1], [5.206, 7.167, 7.292], [0.025, 1.52, 10.849], [5.641, 7.363, 8.857], [8.546, 9.056, 5.691], [3.737, 7.233, 12.517], [4.771, 2.083, 7.587], [7.656, 3.997, 5.996], [1.094, 5.022, 9.995], [1.164, 9.407, 5.853], [3.706, 4.853, 8.187], [9.131, 0.048, 6.094], [4.851, 4.882, 9.322], [3.899, 6.18, 7.252], [8.241, 3.433, 10.546], [9.299, 10.493, 7.724], [8.53, 3.83, 12.092], [5.628, 4.005, 15.131], [8.755, 5.446, 12.123], [9.624, 7.906, 7.81], [10.346, 10.439, 11.184], [3.705, 6.187, 13.724], [6.901, 4.55, 14.325], [5.001, 10.042, 10.752], [0.422, 7.996, 5.445], [2.636, 0.518, 10.559], [6.501, 5.849, 10.976], [5.284, 6.27, 10.032], [3.931, 3.467, 7.356], [6.352, 2.299, 7.455], [4.395, 0.877, 6.544], [0.125, 0.099, 5.388], [2.744, 9.601, 5.594], [8.284, 4.498, 15.242], [2.339, 0.518, 12.142], [9.46, 7.758, 6.175], [8.993, 10.125, 12.019], [7.792, 2.586, 6.802], [8.871, 6.288, 5.955], [7.672, 7.9, 11.925], [8.177, 1.187, 15.095], [6.76, 6.039, 13.665], [8.246, 1.367, 5.812], [5.086, 9.896, 12.391], [8.867, 2.793, 8.013], [1.889, 1.992, 12.699], [2.251, 5.004, 8.886], [7.91, 5.144, 8.336], [0.912, 6.958, 12.342], [3.472, 9.816, 8.367], [10.446, 9.512, 9.867], [9.941, 4.257, 20.413], [3.207, 5.995, 20.967], [1.517, 9.512, 24.61], [3.455, 4.664, 18.748], [2.256, 7.888, 12.409], [6.044, 0.753, 18.944], [4.102, 2.718, 17.006], [6.759, 6.014, 24.612], [3.238, 9.428, 20.972], [8.462, 4.316, 19.042], [1.831, 7.762, 22.793], [9.575, 9.517, 24.56], [9.571, 6.021, 24.567], [2.563, 9.119, 16.992], [0.518, 6.047, 20.805], [5.612, 0.764, 24.181], [4.362, 4.272, 22.6], [8.204, 6.018, 23.09], [6.032, 7.925, 18.922], [4.711, 7.801, 20.56], [4.362, 0.765, 22.595], [7.087, 4.266, 22.797], [4.938, 4.542, 17.118], [7.086, 0.766, 22.796], [5.748, 6.012, 20.631], [4.318, 6.024, 24.558], [8.473, 6.105, 20.911], [6.433, 6.044, 17.195], [5.616, 4.266, 24.184], [4.584, 0.813, 20.463], [7.086, 7.766, 22.799], [4.539, 4.221, 20.505], [1.835, 0.764, 22.793], [9.614, 0.766, 22.606], [9.573, 2.516, 24.561], [6.76, 9.516, 24.612], [1.832, 4.268, 22.787], [2.95, 9.514, 23.076], [4.318, 9.517, 24.55], [9.89, 0.78, 20.496], [2.098, 9.393, 19.269], [0.369, 0.764, 24.188], [9.613, 4.268, 22.608], [5.611, 7.765, 24.185], [0.458, 2.419, 20.241], [0.37, 4.265, 24.188], [8.592, 7.632, 18.778], [0.367, 7.763, 24.191], [3.234, 0.571, 18.995], [1.516, 6.011, 24.611], [0.524, 9.57, 20.598], [1.516, 2.518, 24.604], [1.948, 1.088, 15.57], [5.775, 9.566, 20.751], [7.233, 2.469, 19.332], [2.952, 6.016, 23.079], [8.202, 9.516, 23.089], [4.319, 2.517, 24.549], [7.174, 5.984, 19.183], [6.76, 2.516, 24.608], [5.26, 10.315, 15.584], [0.882, 6.281, 16.111], [8.204, 2.516, 23.087], [9.852, 7.732, 20.449], [2.951, 2.517, 23.074], [8.461, 9.415, 20.881], [8.513, 2.508, 20.966], [9.614, 7.763, 22.606], [7.298, 2.645, 17.246], [1.952, 6.076, 19.332], [7.225, 9.609, 19.237], [4.361, 7.764, 22.597], [3.266, 2.596, 20.85], [8.654, 2.765, 16.082], [0.791, 7.716, 18.851], [6.337, 10.482, 13.188], [8.554, 0.762, 19.017], [1.182, 10.22, 16.496], [10.23, 2.582, 16.849], [0.767, 4.558, 18.817], [4.825, 8.052, 16.902], [3.971, 1.992, 14.93], [5.776, 2.518, 20.758], [1.985, 2.602, 18.317], [2.364, 3.836, 15.172], [2.238, 5.602, 15.015], [5.937, 4.163, 18.909], [8.168, 8.748, 14.299], [7.056, 10.166, 15.148], [3.717, 6.027, 16.386], [0.749, 0.264, 18.241], [10.321, 9.223, 15.786], [9.35, 7.332, 16.462], [3.415, 7.729, 18.977], [7.332, 9.276, 16.804], [7.254, 3.527, 13.062]]}, "structure_after_r2SCAN": {"cell_angstrom": [10.5, 10.5, 30.0], "elements": "O O O O Si Si O Si Si Si Si O O Si O O O O Si O O O Si O O O Si Si O Si Si Si Si O O O O Si O O O Si O Si O O O O Si O O O O O O Si Si O Si O O O O O Si O O O O Si O O Hf O O O O O O O O O O O O O O Hf O Hf O Hf O O Hf O O O O O Hf Hf O Hf O O O O O Hf O Hf Hf Hf O Hf O Hf O Hf O O O O O O Hf Hf Hf O Hf O O O Hf Hf Hf O O O O Hf Hf O O Nb O O O Nb O O La La O La O Nb O O Nb O O O La O O O", "tags": "111001101011111101001001001001000101011101111011100000110100111010100101112111121122211222112212121121212222222112221212121211122212112121121112111111111111111111111111", "positions_angstrom": [[1.427, 3.879, 11.056], [10.175, 7.888, 12.705], [1.124, 5.82, 13.401], [1.158, 9.436, 7.465], [10.282, 9.322, 8.271], [7.478, 6.381, 12.095], [3.77, 0.229, 12.923], [3.871, 9.848, 6.779], [0.711, 2.688, 11.827], [7.702, 5.45, 6.73], [3.95, 0.176, 9.663], [4.122, 6.733, 11.002], [0.916, 6.438, 10.781], [8.81, 8.745, 12.703], [4.892, 8.391, 12.845], [9.915, 3.162, 12.689], [6.388, 6.367, 6.531], [1.055, 10.16, 12.287], [8.786, 3.986, 9.124], [4.925, 8.612, 6.609], [10.225, 4.655, 9.276], [4.45, 1.598, 9.1], [5.206, 7.167, 7.292], [0.086, 1.55, 10.822], [5.641, 7.363, 8.857], [8.546, 9.056, 5.691], [3.781, 7.252, 12.503], [4.771, 2.083, 7.587], [7.656, 3.997, 5.996], [1.097, 5.045, 9.994], [1.164, 9.407, 5.853], [3.706, 4.853, 8.187], [9.131, 0.048, 6.094], [4.856, 4.881, 9.314], [3.899, 6.18, 7.252], [8.256, 3.414, 10.539], [9.299, 10.493, 7.724], [8.576, 3.846, 12.07], [5.71, 4.123, 15.069], [8.822, 5.459, 12.046], [9.624, 7.906, 7.81], [10.4, 10.471, 11.168], [3.751, 6.183, 13.679], [6.989, 4.655, 14.277], [5.027, 10.028, 10.716], [0.422, 7.996, 5.445], [2.661, 0.518, 10.56], [6.558, 5.841, 10.917], [5.307, 6.263, 10.023], [3.931, 3.467, 7.356], [6.352, 2.299, 7.455], [4.395, 0.877, 6.544], [0.125, 0.099, 5.388], [2.744, 9.601, 5.594], [8.385, 4.638, 15.162], [2.386, 0.546, 12.145], [9.46, 7.758, 6.175], [9.036, 10.171, 11.979], [7.792, 2.586, 6.802], [8.871, 6.288, 5.955], [7.75, 7.924, 11.796], [8.282, 1.285, 14.967], [6.838, 6.124, 13.579], [8.246, 1.367, 5.812], [5.131, 9.912, 12.354], [8.867, 2.793, 8.013], [1.946, 2.029, 12.674], [2.251, 5.004, 8.886], [7.91, 5.144, 8.336], [0.963, 6.989, 12.318], [3.472, 9.816, 8.367], [10.484, 9.525, 9.859], [10.106, 4.364, 20.298], [3.381, 6.117, 20.854], [1.702, 9.631, 24.495], [3.614, 4.778, 18.647], [2.306, 7.923, 12.39], [6.194, 0.87, 18.826], [4.264, 2.817, 16.928], [6.945, 6.132, 24.498], [3.412, 9.544, 20.852], [8.626, 4.433, 18.922], [2.017, 7.88, 22.679], [9.76, 9.636, 24.446], [9.756, 6.14, 24.453], [2.675, 9.183, 16.858], [0.684, 6.154, 20.708], [5.797, 0.883, 24.067], [4.547, 4.39, 22.485], [8.389, 6.136, 22.976], [6.199, 8.041, 18.824], [4.878, 7.922, 20.451], [4.547, 0.883, 22.48], [7.273, 4.385, 22.682], [5.061, 4.663, 17.046], [7.272, 0.884, 22.682], [5.915, 6.126, 20.521], [4.503, 6.143, 24.444], [8.638, 6.226, 20.789], [6.563, 6.167, 17.075], [5.801, 4.384, 24.07], [4.741, 0.936, 20.344], [7.271, 7.884, 22.685], [4.703, 4.329, 20.398], [2.02, 0.883, 22.678], [9.799, 0.884, 22.492], [9.759, 2.634, 24.447], [6.946, 9.634, 24.498], [2.018, 4.387, 22.673], [3.135, 9.632, 22.962], [4.504, 9.635, 24.435], [10.053, 0.891, 20.383], [2.253, 9.514, 19.162], [0.554, 0.882, 24.073], [9.798, 4.387, 22.493], [5.797, 7.884, 24.071], [0.622, 2.521, 20.124], [0.555, 4.383, 24.074], [8.758, 7.721, 18.645], [0.552, 7.881, 24.077], [3.39, 0.683, 18.874], [1.701, 6.129, 24.496], [0.697, 9.699, 20.501], [1.702, 2.636, 24.49], [2.055, 1.141, 15.445], [5.95, 9.692, 20.65], [7.398, 2.58, 19.22], [3.138, 6.134, 22.965], [8.387, 9.634, 22.974], [4.504, 2.635, 24.434], [7.334, 6.095, 19.089], [6.946, 2.634, 24.494], [5.384, 10.476, 15.488], [0.934, 6.401, 16.062], [8.389, 2.634, 22.973], [10.024, 7.848, 20.337], [3.136, 2.636, 22.96], [8.636, 9.525, 20.76], [8.687, 2.631, 20.845], [9.8, 7.881, 22.492], [7.452, 2.75, 17.125], [2.107, 6.188, 19.236], [7.373, 9.733, 19.147], [4.546, 7.883, 22.482], [3.439, 2.709, 20.736], [8.797, 2.868, 15.955], [0.968, 7.837, 18.791], [6.418, 10.498, 13.084], [8.706, 0.874, 18.903], [1.28, 10.273, 16.373], [10.355, 2.68, 16.743], [0.925, 4.67, 18.718], [4.946, 8.166, 16.82], [4.069, 2.1, 14.875], [5.951, 2.635, 20.644], [2.11, 2.703, 18.176], [2.399, 3.921, 15.258], [2.29, 5.681, 15.016], [6.103, 4.278, 18.797], [8.198, 8.769, 14.205], [7.161, 10.271, 15.034], [3.809, 6.146, 16.32], [0.886, 0.351, 18.118], [10.404, 9.292, 15.668], [9.336, 7.412, 16.31], [3.582, 7.85, 18.865], [7.437, 9.342, 16.666], [7.304, 3.584, 13.045]]}, "run_times": ["melt and quench of 2 cells with the learned potential PET-MAD, 64 runs (168 atoms): 2,417 to 5,120 s each on 4 vCPUs (AMD EPYC, Intel Xeon).", "r²SCAN relaxation, 127 runs (168 atoms): 125 to 1,059 s each on 16 vCPUs (AMD EPYC, Intel Xeon).", "HSE06 single point, 4 runs (168 atoms): 414 to 1,059 s each on 16 vCPUs (AMD EPYC, Intel Xeon)."]}